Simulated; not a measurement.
{"formula": "GdFeO3", "space_group": "Pnma", "property": "formation and cohesive energy", "units": {"formation energy": "eV per atom", "cohesive energy": "eV per atom"}, "notes": ["The measured volume is a single paper's, mostly at room temperature, and other papers' can differ from it by 1 or 2%.", "These energies are for 0 K, without zero-point motion, and without spin–orbit coupling unless their method names it.", "The starting structure is a measured one from the Crystallography Open Database, with 20 atoms in the primitive cell.", "The ground states with a U are in r²SCAN+U (U = 2.5 eV on Fe) and PBE+U (U = 3.5 eV on Fe).", "Each ground state has the lowest of a few collinear magnetic orders, which needn't be the real crystal's.", "A method without structure_from relaxed the crystal itself. Its time sums all of its runs on this crystal, with any search of magnetic orders. A method with structure_from starts from that ground state, whose runs its time leaves out, and so does one with relaxed_again_from, which then relaxes the crystal by its own method. Runs on elements and free atoms, which many crystals share, are mostly left out too. Machines differ, so like runs' times can differ severalfold. K-points are counted before symmetry."], "calculated": {"the local density approximation": [{"method": "LDA", "program": "our DFT code", "notes": ["The ground state's runs didn't search the filling of the open d or f shell, so a state of lower energy, perhaps with a gap, may have been missed.", "Its PAW files were made for PBE, and in tests two programs' LDA formation energies typically differed by 0.01 eV per atom, and by 0.02 in oxides."], "values": {"formation energy": -2.689}, "volume_above_measured_percent": -13.0, "magnetic_order": "ferrimagnetic, undecided", "vCPU_hours": 21, "longest_run": "Our DFT code, LDA relaxation (40 atoms, 96 k-points, spin-polarised, 8 steps): 8.8 min on 16 vCPUs (AMD EPYC)", "notes_on_the_results": {"notes": ["Its formation energy is from hcp Gd (space group P6_3/mmc, antiferromagnetic in LDA, unlike the real metal), hcp Fe (space group P6_3/mmc; LDA puts this form 160 meV per atom lower than bcc Fe) and O₂ molecules."]}}], "GGAs": [{"method": "BLYP", "program": "our DFT code", "values": {"formation energy": -2.491}, "volume_above_measured_percent": 5.1, "magnetic_order": "antiferromagnetic, undecided", "vCPU_hours": 26, "longest_run": "Our DFT code, BLYP relaxation (20 atoms, 180 k-points, spin-polarised, 15 steps): 24 min on 16 vCPUs (AMD EPYC)", "notes_on_the_results": {"notes": ["Its formation energy is from hcp Gd (space group P6_3/mmc, antiferromagnetic in BLYP, unlike the real metal), ferromagnetic bcc Fe (space group Im-3m) and O₂ molecules."]}}, {"method": "PBE", "program": "our DFT code", "values": {"formation energy": -2.377}, "volume_above_measured_percent": 1.6, "magnetic_order": "antiferromagnetic, undecided", "vCPU_hours": 9.1, "longest_run": "Our DFT code, PBE relaxation (20 atoms, 90 k-points, spin-polarised, 9 steps): 5.6 min on 16 vCPUs (Intel Xeon)", "notes_on_the_results": {"notes": ["Its formation energy is from hcp Gd (space group P6_3/mmc, antiferromagnetic in PBE, unlike the real metal), ferromagnetic bcc Fe (space group Im-3m) and O₂ molecules."]}}, {"method": "PBEsol", "program": "our DFT code", "values": {"formation energy": -2.448}, "volume_above_measured_percent": -2.7, "magnetic_order": "antiferromagnetic", "vCPU_hours": 25, "longest_run": "Our DFT code, PBEsol relaxation (20 atoms, 200 k-points, spin-polarised, 9 steps): 9.0 min on 16 vCPUs (AMD EPYC)", "notes_on_the_results": {"notes": ["Its formation energy is from hcp Gd (space group P6_3/mmc, antiferromagnetic in PBEsol, unlike the real metal), hcp Fe (space group P6_3/mmc, antiferromagnetic in PBEsol, unlike the real metal; PBEsol puts this form 37 meV per atom lower than bcc Fe) and O₂ molecules."]}}, {"method": "revPBE", "program": "our DFT code", "values": {"formation energy": -2.236}, "volume_above_measured_percent": 3.9, "magnetic_order": "antiferromagnetic, undecided", "vCPU_hours": 9.3, "longest_run": "Our DFT code, revPBE single point, with its SCF unconverged (20 atoms, 72 k-points, spin-polarised, light settings): 4.5 min on 4 vCPUs (AMD EPYC)"}, {"method": "RPBE", "program": "our DFT code", "values": {"formation energy": -2.227}, "volume_above_measured_percent": 4.7, "magnetic_order": "antiferromagnetic, undecided", "vCPU_hours": 8.9, "longest_run": "Our DFT code, RPBE relaxation (20 atoms, 180 k-points, spin-polarised, 13 steps): 5.6 min on 16 vCPUs (Intel Xeon)"}], "GGAs with dispersion forces": [{"method": "BEEF-vdW", "program": "VASP 6.6.1", "values": {"formation energy": -2.437}, "volume_above_measured_percent": 4.0, "magnetic_order": "antiferromagnetic, undecided", "notes_on_the_results": {"notes": ["Its formation energy is from hcp Gd (space group P6_3/mmc, antiferromagnetic in BEEF-vdW, unlike the real metal), ferromagnetic bcc Fe (space group Im-3m) and O₂ molecules."]}}, {"method": "optB88-vdW", "program": "VASP 6.6.1", "values": {"formation energy": -2.664}, "volume_above_measured_percent": 0.6, "magnetic_order": "antiferromagnetic, undecided", "notes_on_the_results": {"notes": ["Its formation energy is from hcp Gd (space group P6_3/mmc, antiferromagnetic in optB88-vdW, unlike the real metal), ferromagnetic bcc Fe (space group Im-3m) and O₂ molecules."]}}, {"method": "PBE+D3", "program": "our DFT code", "values": {"formation energy": -2.449}, "volume_above_measured_percent": -0.4, "magnetic_order": "antiferromagnetic, undecided", "vCPU_hours": 37, "longest_run": "Our DFT code, PBE+D3 relaxation (20 atoms, 90 k-points, spin-polarised, 8 steps): 8.1 min on 16 vCPUs (AMD EPYC)", "notes_on_the_results": {"notes": ["Its formation energy is from hcp Gd (space group P6_3/mmc, antiferromagnetic in PBE+D3, unlike the real metal), ferromagnetic bcc Fe (space group Im-3m) and O₂ molecules."]}}, {"method": "rev-vdW-DF2", "program": "VASP 6.6.1", "values": {"formation energy": -2.568}, "volume_above_measured_percent": -0.4, "magnetic_order": "antiferromagnetic, undecided", "notes_on_the_results": {"notes": ["Its formation energy is from hcp Gd (space group P6_3/mmc, antiferromagnetic in rev-vdW-DF2, unlike the real metal), ferromagnetic bcc Fe (space group Im-3m) and O₂ molecules."]}}, {"method": "revPBE+D3", "program": "our DFT code", "values": {"formation energy": -2.381}, "volume_above_measured_percent": -0.1, "magnetic_order": "antiferromagnetic, undecided", "vCPU_hours": 17, "longest_run": "Our DFT code, revPBE+D3 relaxation (20 atoms, 200 k-points, spin-polarised, 9 steps): 5.8 min on 16 vCPUs (AMD EPYC)", "notes_on_the_results": {"notes": ["Its formation energy is from hcp Gd (space group P6_3/mmc, antiferromagnetic in revPBE+D3, unlike the real metal), ferromagnetic bcc Fe (space group Im-3m) and O₂ molecules."]}}, {"method": "rVV10", "program": "VASP 6.6.1", "values": {"formation energy": -2.587}, "volume_above_measured_percent": 2.7, "magnetic_order": "antiferromagnetic, undecided", "notes_on_the_results": {"notes": ["Its formation energy is from hcp Gd (space group P6_3/mmc, antiferromagnetic in rVV10, unlike the real metal), ferromagnetic bcc Fe (space group Im-3m) and O₂ molecules."]}}, {"method": "vdW-DF2", "program": "VASP 6.6.1", "values": {"formation energy": -2.685}, "volume_above_measured_percent": 8.4, "magnetic_order": "antiferromagnetic, undecided", "notes_on_the_results": {"notes": ["Its formation energy is from hcp Gd (space group P6_3/mmc, antiferromagnetic in vdW-DF2, unlike the real metal), ferromagnetic bcc Fe (space group Im-3m) and O₂ molecules."]}}, {"method": "vdW-DF3-opt2", "program": "VASP 6.6.1", "values": {"formation energy": -2.6}, "volume_above_measured_percent": -0.8, "magnetic_order": "antiferromagnetic", "notes_on_the_results": {"notes": ["Its formation energy is from hcp Gd (space group P6_3/mmc, antiferromagnetic in vdW-DF3-opt2, unlike the real metal), ferromagnetic bcc Fe (space group Im-3m) and O₂ molecules."]}}], "meta-GGAs": [{"method": "LAK", "program": "VASP 6.6.1", "values": {"formation energy": -2.814}, "volume_above_measured_percent": 2.7, "magnetic_order": "antiferromagnetic, undecided"}, {"method": "r²SCAN", "program": "our DFT code", "values": {"formation energy": -2.756, "cohesive energy": 6.2}, "volume_above_measured_percent": -0.3, "magnetic_order": "antiferromagnetic, undecided", "vCPU_hours": 8.0, "longest_run": "Our DFT code, r²SCAN relaxation (20 atoms, 36 k-points, spin-polarised, 8 steps): 3.0 min on 16 vCPUs (AMD EPYC)"}, {"method": "r²SCAN", "program": "VASP 6.6.1", "values": {"formation energy": -2.768, "cohesive energy": 6.19}, "volume_above_measured_percent": -0.3, "magnetic_order": "antiferromagnetic"}, {"method": "r²SCAN+D3", "program": "our DFT code", "values": {"formation energy": -2.795}, "volume_above_measured_percent": -1.2, "magnetic_order": "antiferromagnetic, undecided", "vCPU_hours": 8.5, "longest_run": "Our DFT code, r²SCAN+D3 relaxation (20 atoms, 36 k-points, spin-polarised, 6 steps): 2.8 min on 16 vCPUs (Intel Xeon)"}, {"method": "r²SCAN+D4", "program": "our DFT code", "values": {"formation energy": -2.807}, "volume_above_measured_percent": -1.0, "magnetic_order": "antiferromagnetic, undecided", "vCPU_hours": 10, "longest_run": "Our DFT code, r²SCAN+D4 relaxation (20 atoms, 36 k-points, spin-polarised, 8 steps): 4.3 min on 16 vCPUs (AMD EPYC)"}, {"method": "r²SCAN+rVV10", "program": "our DFT code", "values": {"formation energy": -2.821, "cohesive energy": 6.37}, "volume_above_measured_percent": -1.2, "magnetic_order": "antiferromagnetic, undecided", "vCPU_hours": 9.7, "longest_run": "Our DFT code, r²SCAN+rVV10 single point (20 atoms, 180 k-points, spin-polarised): 2.0 min on 16 vCPUs (AMD EPYC)"}], "functionals with a Hubbard U": [{"method": "PBE+U", "program": "our DFT code", "is_fitted_to_such_measurements": true, "notes": ["The reference energies of O₂, F₂, Cl₂ and each metal with a U, and most values of U, were fitted to measured formation enthalpies, which may have included this crystal's."], "values": {"formation energy": -2.741}, "volume_above_measured_percent": 3.0, "magnetic_order": "antiferromagnetic", "vCPU_hours": 9.3, "longest_run": "Our DFT code, PBE+U relaxation (20 atoms, 90 k-points, spin-polarised, 18 steps): 14 min on 16 vCPUs (AMD EPYC)", "notes_on_the_results": {"notes": ["Its formation energy is from hcp Gd (space group P6_3/mmc, antiferromagnetic in PBE, unlike the real metal), Fe's fitted energy and O₂'s fitted energy."]}}, {"method": "r²SCAN+U", "program": "our DFT code", "is_fitted_to_such_measurements": true, "notes": ["The reference energies of O₂, F₂, Cl₂ and each metal with a U, and most values of U, were fitted to measured formation enthalpies, which may have included this crystal's."], "values": {"formation energy": -2.815}, "volume_above_measured_percent": 0.4, "magnetic_order": "antiferromagnetic, undecided", "vCPU_hours": 5.9, "longest_run": "Our DFT code, r²SCAN+U relaxation (20 atoms, 180 k-points, spin-polarised, 14 steps): 6.5 min on 16 vCPUs (AMD EPYC)"}], "hybrid functionals": [{"method": "B3LYP", "program": "our DFT code", "values": {"formation energy": -2.797}, "volume_above_measured_percent": 2.7, "magnetic_order": "antiferromagnetic, undecided", "vCPU_hours": 21, "longest_run": "Our DFT code, B3LYP relaxation (20 atoms, 24 k-points, spin-polarised, 6 steps): 18 min on 16 vCPUs (Intel Xeon)"}, {"method": "HSE06", "program": "our DFT code", "values": {"formation energy": -2.701}, "volume_above_measured_percent": -0.2, "magnetic_order": "antiferromagnetic, undecided", "vCPU_hours": 20, "longest_run": "Our DFT code, HSE06 relaxation (20 atoms, 24 k-points, spin-polarised, 6 steps): 16 min on 16 vCPUs (Intel Xeon)"}, {"method": "HSE06+D3", "program": "our DFT code", "values": {"formation energy": -2.779}, "volume_above_measured_percent": -2.3, "magnetic_order": "antiferromagnetic, undecided", "vCPU_hours": 18, "longest_run": "Our DFT code, HSE06+D3 relaxation (20 atoms, 24 k-points, spin-polarised, 5 steps): 8.5 min on 16 vCPUs (AMD EPYC)"}, {"method": "HSEsol", "program": "our DFT code", "values": {"formation energy": -2.784}, "volume_above_measured_percent": -2.7, "magnetic_order": "antiferromagnetic, undecided", "vCPU_hours": 18, "longest_run": "Our DFT code, HSEsol relaxation (20 atoms, 24 k-points, spin-polarised, 7 steps): 14 min on 16 vCPUs (AMD EPYC)"}, {"method": "PBE0", "program": "our DFT code", "values": {"formation energy": -2.716}, "volume_above_measured_percent": -0.2, "magnetic_order": "antiferromagnetic, undecided", "vCPU_hours": 16, "longest_run": "Our DFT code, PBE0 relaxation (20 atoms, 24 k-points, spin-polarised, 5 steps): 9.0 min on 16 vCPUs (AMD EPYC)"}, {"method": "r²SCAN0", "program": "our DFT code", "values": {"formation energy": -2.966}, "volume_above_measured_percent": -1.2, "magnetic_order": "antiferromagnetic, undecided", "vCPU_hours": 18, "longest_run": "Our DFT code, r²SCAN0 relaxation (20 atoms, 24 k-points, spin-polarised, 6 steps): 14 min on 16 vCPUs (AMD EPYC)", "notes_on_the_results": {"notes": ["Its formation energy is from hcp Gd (space group P6_3/mmc, antiferromagnetic in the lowest state that our search found in r²SCAN0, unlike the real metal), ferromagnetic bcc Fe (space group Im-3m) and O₂ molecules."]}}, {"method": "r²SCANh", "program": "our DFT code", "values": {"formation energy": -2.839}, "volume_above_measured_percent": -0.7, "magnetic_order": "antiferromagnetic, undecided", "vCPU_hours": 15, "longest_run": "Our DFT code, r²SCANh relaxation (20 atoms, 24 k-points, spin-polarised, 4 steps): 6.3 min on 16 vCPUs (AMD EPYC)"}]}, "without_a_value": [{"methods": ["AM05 in VASP"], "why": "It ran, and gave no value of this that we count. Its report says: Elemental O couldn't be calculated in AM05, so there is no formation energy."}, {"methods": ["optB86b-vdW in VASP"], "why": "It ran, and gave no value of this that we count. Its report says: Elemental Fe couldn't be calculated in optB86b-vdW, so there is no formation energy."}, {"methods": ["vdW-DF-cx in VASP"], "why": "It gave no result. It was stopped before it finished."}, {"methods": ["SCAN in VASP"], "why": "Our set-up doesn't run it."}, {"methods": ["revTPSS in VASP"], "why": "Our set-up doesn't run it."}, {"methods": ["MS2 in VASP"], "why": "Our set-up doesn't run it."}, {"methods": ["OFR2 in VASP"], "why": "Our set-up doesn't run it."}, {"methods": ["r²SCAN-L in VASP"], "why": "Our set-up doesn't run it."}]}